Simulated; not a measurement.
{"formula": "SrCuGe", "space_group": "Imm2", "property": "relaxed structure and formation energy", "method": {"name": "r²SCAN", "program": "dft", "known_error": "On alloys and other crystals with few anions or none in our tests, it missed measured formation enthalpies by 0.05 eV per atom and volumes by 1.5% on average. Its competing phases and elements may have used any of our builds. Put on one zero, their energies agreed within 0.13 meV per atom in nine of ten, but about one magnetic run in fifty ended in another state."}, "notes": ["A learned potential took the relaxation's first steps, and DFT finished it. No distortion of lower symmetry was looked for, except any that an order of spins or orbitals brings, so the crystal may be unstable against one.", "The hull is built from a list of measured and predicted phases of these elements, in the same method. Most of those were relaxed by a learned potential and then loosely by DFT, which in a few left the potential's cell as it was.", "In our tests the cohesive energies of 22 transition metals missed by 0.4 eV per atom on average, and a compound carries its elements' errors in proportion.", "The states at the Fermi level are averaged over about 0.1 eV.", "A label such as Sr1 counts that element's sites, in the structure's order.", "The formation energy is relative to fcc Sr (ferromagnetic in r²SCAN, unlike the real metal; the moments lower that metal by about 8 meV per Sr atom), fcc Cu and diamond Ge."], "values": {"formation_energy_eV_per_atom": -0.411, "energy_above_hull_meV_per_atom": 70, "cohesive_energy_eV_per_atom": 3.6, "band_gap_eV": 0.0, "states_at_fermi_level_per_eV_per_atom": 0.31, "unenhanced_sommerfeld_coefficient_mJ_per_K2_per_mol_of_atoms": 0.73, "density_g_per_cm3": 5.69, "volume_Å3_per_atom": 21.79, "magnetic_order": "none", "dimensions_of_bonding": 3, "is_polar": true, "nearest_neighbours_Å": {"Cu–Ge": 2.57, "Sr–Ge": 3.11, "Sr–Cu": 3.14}, "neighbours": {"Sr1": "6 Ge (4 at 3.11 and 2 at 3.25 Å) and 6 Cu (4 at 3.24 and 2 at 3.28 Å)", "Sr2": "6 Cu (2 at 3.14 and 4 at 3.19 Å) and 6 Ge (2 at 3.18 and 4 at 3.37 Å)", "Cu": "3 Ge (2 at 2.57 and 1 at 2.64 Å) and 6 Sr at 3.14 to 3.28 Å", "Ge": "3 Cu (2 at 2.57 and 1 at 2.64 Å), 1 Ge at 3.04 Å and 6 Sr at 3.11 to 3.37 Å"}, "shortest_distances_of_other_pairs_Å": {"Cu–Cu": 3.39, "Sr–Sr": 3.84}, "lowest_mixture_of_other_formulas": [{"formula": "SrGe", "space_group": "Cmcm", "share_of_atoms": 0.667, "formation_energy_eV_per_atom": -0.721, "structure_is_from": "the Materials Project"}, {"formula": "Cu", "share_of_atoms": 0.333}], "energy_above_that_mixture_meV_per_atom": 70}, "structure": {"cell": {"a": 4.466, "b": 7.613, "c": 7.689}, "sites": [["Sr", "2a", 0, 0, 0], ["Sr", "2b", 0, 0.5, 0.064], ["Cu", "4d", 0, 0.2228, 0.3657], ["Ge", "4d", 0, 0.3005, 0.7007]], "relaxed_in": "r²SCAN", "before_relaxation": {"source": "a calculated one from the Alexandria database", "space_group": "Imm2", "cell": {"a": 4.516, "b": 7.598, "c": 7.754}, "sites": [["Sr", "2a", 0, 0, 0], ["Sr", "2b", 0, 0.5, 0.0716], ["Cu", "4d", 0, 0.216, 0.3691], ["Ge", "4d", 0, 0.3051, 0.7044]]}}, "notes_on_the_results": {"notes": ["Another structure of this formula, one built by analogy with a form of SrCuSi, in space group P6_3/mmc, lies 53 meV per atom below the crystal. That structure has a formation energy of −0.463 eV per atom and 23.4 Å³ per atom, and is listed with 6 atoms in its primitive cell. On its own mesh of k-points, that structure's gap is zero in r²SCAN.", "No lower state came from starting with parallel spins."]}, "run_times": {"relaxation_and_ground_state": ["The learned potential PET-MAD, first guess at the structure, which DFT may not use (6 atoms): 14 s on 4 vCPUs (Intel Xeon).", "r²SCAN single point, 5 runs (6 atoms): from 11 s (256 k-points, light settings) to 46 s (768 k-points) on 4 vCPUs (Intel Xeon), summing to 2.0 min.", "r²SCAN relaxation (6 atoms, 320 k-points, 6 steps): 49 s on 4 vCPUs (Intel Xeon).", "r²SCAN single point with band energies (6 atoms, 375 k-points, bands at 317 k-points): 19 s on 16 vCPUs (Intel Xeon).", "Together these used 17 vCPU-minutes."]}}